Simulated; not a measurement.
{"formula": "BiOI", "space_group": "P4/nmm", "property": "the optical frequencies, with the atoms that move in each", "method": {"name": "lattice dynamics at Γ, starting from the crystal as relaxed in vdW-DF-cx", "program": "VASP 6.6.1", "run_in": "vdW-DF-cx", "as_run": ["VASP calculated the vibrations at Γ from displacements in vdW-DF-cx, for the relaxed crystal."], "in_general": "The harmonic frequencies at the zone centre of the primitive cell are calculated in the ground state's own method and magnetic order, for a metal or an insulator. They leave out the longitudinal shift, anharmonicity and the rest of the zone, so they can't show that a crystal is stable. Against 15 or more crystals' measurements, r²SCAN's and HSE06's highest frequency was typically 2 or 3% off, more if soft. Our DFT code gives the force constants, or VASP the forces on displaced atoms, from which our own scripts take them. The scripts impose the crystal's symmetry and the acoustic sum rule, and find the modes."}, "notes": ["VASP calculated the vibrations at Γ from displacements in vdW-DF-cx, for the relaxed crystal."], "values": {"lowest_optical_vibration_at_Γ_in_cm⁻¹": 55, "highest_vibration_at_Γ_without_the_longitudinal_shift_in_cm⁻¹": 430}, "structure": {"origin_choice": 2, "cell": {"a": 3.993, "c": 9.114}, "sites": [["Bi", "2c", 0.25, 0.25, 0.1349], ["O", "2a", 0.75, 0.25, 0], ["I", "2c", 0.25, 0.25, 0.6654]], "relaxed_in": "vdW-DF-cx", "starting_structure": "a measured one from the Crystallography Open Database"}, "notes_on_the_results": {"notes": ["Optical vibrations at Γ in cm⁻¹, each with the element that has the largest share of its kinetic energy: 55 (×2, 62% I), 64 (×2, 88% I), 67 (×2, 88% Bi), 87 (92% I), 93 (64% I), 151 (92% Bi), 255 (×2, 95% O), 356 (100% O), 398 (×2, 100% O), 430 (95% O). In a polar crystal these are the transverse frequencies.", "Each element's frequency in cm⁻¹, if one of its atoms moved in every primitive cell, all in step, with the other atoms held, as a root mean square over sites and directions: Bi 90, O 352 and I 70. That leaves out the forces between an atom and its own copies, the nearest 4.0 Å away, so an atom that moved alone could be far faster. The root mean square of all the frequencies at Γ, with the three acoustic ones as zero, is 214 cm⁻¹."]}, "run_times": {"this_calculation": ["VASP, vdW-DF-cx forces in one displaced cell for Γ phonons, 8 runs (6 atoms, 100 k-points): 30 to 62 s each on 16 vCPUs, summing to 6.5 min."]}}